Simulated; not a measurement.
{"series": "on several surfaces: first AlCl₃ monomer binds at X–H and loses Cl as HCl; and in this step H₂O replaces the grafted group's Cl with OH, releasing HCl", "what_changes": "the surface", "about": "These values are gathered from the members' own records, and the series may have further members that aren't given here. A pair of members is compared in the methods that have both. The methods disagree on it if two put it in opposite orders, each by more than any stated margin, and it's otherwise too close to tell if one is within that margin. Signs are counted likewise. A percentage is null where the mean size is within the margin. Agreement between methods doesn't show that they're right.", "quantities": [{"quantity": "the barrier from the lowest earlier minimum on the surface to the saddle, in eV", "methods_and_checks": ["Plane-wave PAW DFT on slabs in VASP 6.6.1, with no zero-point terms. A learned potential proposed the structures, r²SCAN+rVV10 converged them, and any other method is a single point on those. This sort of step missed our check against measurements. Against 4 measured apparent activation energies, of silanes with silica's OH and of water with Al–CH₃, with zero-point terms added, r²SCAN+rVV10 was off by 0.27 eV on average (31% of their mean size), and too low in 2. On the same structures the error was 0.26 eV (30%) in HSE06-D3(BJ), 0.28 eV (33%) in rev-vdW-DF2, 0.48 eV (56%) in RPBE. Of 5 differences over 0.3 eV between those cases, r²SCAN+rVV10 had the right sign in 3, and was off by 0.45 eV (55%) on average. One reference was measured in supercritical CO₂, and one is our slope through two measured rates. No barrier of a metal precursor, or on a nitride, was checked. As a rough test of energies, one molecule's ligand exchanges in r²SCAN+rVV10 released this share of a whole cycle's measured heat, which includes the film's condensation: 72% for Al₂O₃. These checks, and any counts of repeated searches, are from calculations in our DFT code, another code. On our DFT code's structures for 81 cases, VASP's barriers and energies differed from that code's by a mean 0.016 eV in r²SCAN+rVV10 (1.4% of their mean size), by 0.009 eV or less in HSE06-D3(BJ) and RPBE (under 1%), and by 0.031 eV in rev-vdW-DF2 (3%). In the 38 quickest of 64 cases that were repeated whole, r²SCAN+rVV10's values differed by a median 0.013 eV (1%). But three of those searches ended with another path or site, and had values up to fourfold, or 1.5 eV, apart. RPBE has no dispersion term, so can put a state that dispersion binds, as it does a large adsorbed molecule, far too high. The methods' agreement is therefore also counted without it."], "members": [{"member": "amorphous HfO₂ with 6.7 OH per nm²", "note": "Its own record lists a doubt. It counts from the gas bound at another site. It lies at whichever site of one amorphous patch its own search chose, so a difference from another member can be that of their sites.", "r²SCAN+rVV10": 1.19, "HSE06-D3(BJ)": 1.11, "rev-vdW-DF2": 1.07, "RPBE": 0.61}, {"member": "amorphous Ta₂O₅ with 4.7 OH per nm²", "note": "Its own record lists a doubt. It counts from the gas bound at another site. It lies at whichever site of one amorphous patch its own search chose, so a difference from another member can be that of their sites.", "r²SCAN+rVV10": 1.06, "HSE06-D3(BJ)": 1.06, "rev-vdW-DF2": 0.97, "RPBE": 1.01}, {"member": "hydroxylated monoclinic HfO₂(-111), with 2.3 terminal OH and 2.3 bridging OH per nm²", "note": "Its own record lists a doubt. It counts from the gas bound at another site.", "r²SCAN+rVV10": 1.44, "HSE06-D3(BJ)": 1.47, "rev-vdW-DF2": 1.36, "RPBE": 1.28}, {"member": "hydroxylated monoclinic HfO₂(001), with 7.6 bridging OH per nm²", "note": "Only a part of the step has a saddle."}, {"member": "hydroxylated monoclinic ZrO₂(-111), with 4.5 bridging OH per nm²", "note": "Its own record lists a doubt.", "r²SCAN+rVV10": 0.7, "HSE06-D3(BJ)": 0.74, "rev-vdW-DF2": 0.67, "RPBE": 0.69}, {"member": "hydroxylated monoclinic ZrO₂(001), with 7.5 bridging OH per nm²", "note": "Its own record lists a doubt. It counts from the gas bound at another site. Its saddle is very loose, or another motion's.", "r²SCAN+rVV10": 1.26, "HSE06-D3(BJ)": 1.24, "rev-vdW-DF2": 1.19, "RPBE": 0.98}], "agreement": {"margin": 0.03, "all methods but RPBE": {"on_each_member's_sign": {"agree": 5, "disagree": 0}, "on_each_pair's_order": {"agree": 10, "disagree": 0}}, "all methods": {"on_each_member's_sign": {"agree": 5, "disagree": 0}, "on_each_pair's_order": {"agree": 7, "disagree": 2, "too_close_to_tell": 1}}, "HSE06-D3(BJ) against r²SCAN+rVV10": {"on_each_member's_sign": {"agree": 5, "disagree": 0}, "on_each_pair's_order": {"agree": 10, "disagree": 0}, "mean_difference": -0.006, "mean_absolute_difference_as_percent_of_the_mean_size": 3.0, "mean_absolute_difference_in_changes_between_members_as_percent_of_their_mean_size": 17.3}, "rev-vdW-DF2 against r²SCAN+rVV10": {"on_each_member's_sign": {"agree": 5, "disagree": 0}, "on_each_pair's_order": {"agree": 10, "disagree": 0}, "mean_difference": -0.078, "mean_absolute_difference_as_percent_of_the_mean_size": 6.9, "mean_absolute_difference_in_changes_between_members_as_percent_of_their_mean_size": 11.9}, "RPBE against r²SCAN+rVV10": {"on_each_member's_sign": {"agree": 5, "disagree": 0}, "on_each_pair's_order": {"agree": 7, "disagree": 2, "too_close_to_tell": 1}, "mean_difference": -0.216, "mean_absolute_difference_as_percent_of_the_mean_size": 19.1, "mean_absolute_difference_in_changes_between_members_as_percent_of_their_mean_size": 81.5}}}, {"quantity": "the largest rise on the whole way from the reactants to the products, any desorption included, in eV", "methods_and_checks": ["Plane-wave PAW DFT on slabs in VASP 6.6.1, with no zero-point terms. A learned potential proposed the structures, r²SCAN+rVV10 converged them, and any other method is a single point on those. This sort of step missed our check against measurements. Against 4 measured apparent activation energies, of silanes with silica's OH and of water with Al–CH₃, with zero-point terms added, r²SCAN+rVV10 was off by 0.27 eV on average (31% of their mean size), and too low in 2. On the same structures the error was 0.26 eV (30%) in HSE06-D3(BJ), 0.28 eV (33%) in rev-vdW-DF2, 0.48 eV (56%) in RPBE. Of 5 differences over 0.3 eV between those cases, r²SCAN+rVV10 had the right sign in 3, and was off by 0.45 eV (55%) on average. One reference was measured in supercritical CO₂, and one is our slope through two measured rates. No barrier of a metal precursor, or on a nitride, was checked. As a rough test of energies, one molecule's ligand exchanges in r²SCAN+rVV10 released this share of a whole cycle's measured heat, which includes the film's condensation: 72% for Al₂O₃. These checks, and any counts of repeated searches, are from calculations in our DFT code, another code. On our DFT code's structures for 81 cases, VASP's barriers and energies differed from that code's by a mean 0.016 eV in r²SCAN+rVV10 (1.4% of their mean size), by 0.009 eV or less in HSE06-D3(BJ) and RPBE (under 1%), and by 0.031 eV in rev-vdW-DF2 (3%). In the 38 quickest of 64 cases that were repeated whole, r²SCAN+rVV10's values differed by a median 0.013 eV (1%). But three of those searches ended with another path or site, and had values up to fourfold, or 1.5 eV, apart. RPBE has no dispersion term, so can put a state that dispersion binds, as it does a large adsorbed molecule, far too high. The methods' agreement is therefore also counted without it."], "members": [{"member": "amorphous HfO₂ with 6.7 OH per nm²", "note": "Its own record lists a doubt. It counts from the gas bound at another site. It lies at whichever site of one amorphous patch its own search chose, so a difference from another member can be that of their sites.", "r²SCAN+rVV10": 1.41, "HSE06-D3(BJ)": 1.33, "rev-vdW-DF2": 1.23, "RPBE": 0.61}, {"member": "amorphous Ta₂O₅ with 4.7 OH per nm²", "note": "Its own record lists a doubt. It counts from the gas bound at another site. It lies at whichever site of one amorphous patch its own search chose, so a difference from another member can be that of their sites.", "r²SCAN+rVV10": 1.42, "HSE06-D3(BJ)": 1.44, "rev-vdW-DF2": 1.27, "RPBE": 1.01}, {"member": "hydroxylated monoclinic HfO₂(-111), with 2.3 terminal OH and 2.3 bridging OH per nm²", "note": "Its own record lists a doubt. It counts from the gas bound at another site.", "r²SCAN+rVV10": 1.44, "HSE06-D3(BJ)": 1.47, "rev-vdW-DF2": 1.36, "RPBE": 1.28}, {"member": "hydroxylated monoclinic HfO₂(001), with 7.6 bridging OH per nm²", "note": "Its own record lists a doubt. It counts from the gas bound at another site.", "r²SCAN+rVV10": 1.47, "HSE06-D3(BJ)": 1.45, "rev-vdW-DF2": 1.29, "RPBE": 0.71}, {"member": "hydroxylated monoclinic ZrO₂(-111), with 4.5 bridging OH per nm²", "note": "Its own record lists a doubt.", "r²SCAN+rVV10": 0.75, "HSE06-D3(BJ)": 0.75, "rev-vdW-DF2": 0.67, "RPBE": 0.69}, {"member": "hydroxylated monoclinic ZrO₂(001), with 7.5 bridging OH per nm²", "note": "Its own record lists a doubt. It counts from the gas bound at another site. Its saddle is very loose, or another motion's.", "r²SCAN+rVV10": 1.26, "HSE06-D3(BJ)": 1.24, "rev-vdW-DF2": 1.19, "RPBE": 0.98}], "agreement": {"margin": 0.03, "all methods but RPBE": {"on_each_member's_sign": {"agree": 6, "disagree": 0}, "on_each_pair's_order": {"agree": 10, "disagree": 0, "too_close_to_tell": 5}}, "all methods": {"on_each_member's_sign": {"agree": 6, "disagree": 0}, "on_each_pair's_order": {"agree": 5, "disagree": 4, "too_close_to_tell": 6}}, "HSE06-D3(BJ) against r²SCAN+rVV10": {"on_each_member's_sign": {"agree": 6, "disagree": 0}, "on_each_pair's_order": {"agree": 10, "disagree": 0, "too_close_to_tell": 5}, "mean_difference": -0.0117, "mean_absolute_difference_as_percent_of_the_mean_size": 2.2, "mean_absolute_difference_in_changes_between_members_as_percent_of_their_mean_size": 16.6}, "rev-vdW-DF2 against r²SCAN+rVV10": {"on_each_member's_sign": {"agree": 6, "disagree": 0}, "on_each_pair's_order": {"agree": 10, "disagree": 0, "too_close_to_tell": 5}, "mean_difference": -0.123, "mean_absolute_difference_as_percent_of_the_mean_size": 9.5, "mean_absolute_difference_in_changes_between_members_as_percent_of_their_mean_size": 22.2}, "RPBE against r²SCAN+rVV10": {"on_each_member's_sign": {"agree": 6, "disagree": 0}, "on_each_pair's_order": {"agree": 5, "disagree": 4, "too_close_to_tell": 6}, "mean_difference": -0.412, "mean_absolute_difference_as_percent_of_the_mean_size": 31.9, "mean_absolute_difference_in_changes_between_members_as_percent_of_their_mean_size": 135.7}}}, {"quantity": "the saddle's energy from the gas, in eV", "methods_and_checks": ["Plane-wave PAW DFT on slabs in VASP 6.6.1, with no zero-point terms. A learned potential proposed the structures, r²SCAN+rVV10 converged them, and any other method is a single point on those. This sort of step missed our check against measurements. Against 4 measured apparent activation energies, of silanes with silica's OH and of water with Al–CH₃, with zero-point terms added, r²SCAN+rVV10 was off by 0.27 eV on average (31% of their mean size), and too low in 2. On the same structures the error was 0.26 eV (30%) in HSE06-D3(BJ), 0.28 eV (33%) in rev-vdW-DF2, 0.48 eV (56%) in RPBE. Of 5 differences over 0.3 eV between those cases, r²SCAN+rVV10 had the right sign in 3, and was off by 0.45 eV (55%) on average. One reference was measured in supercritical CO₂, and one is our slope through two measured rates. No barrier of a metal precursor, or on a nitride, was checked. As a rough test of energies, one molecule's ligand exchanges in r²SCAN+rVV10 released this share of a whole cycle's measured heat, which includes the film's condensation: 72% for Al₂O₃. These checks, and any counts of repeated searches, are from calculations in our DFT code, another code. On our DFT code's structures for 81 cases, VASP's barriers and energies differed from that code's by a mean 0.016 eV in r²SCAN+rVV10 (1.4% of their mean size), by 0.009 eV or less in HSE06-D3(BJ) and RPBE (under 1%), and by 0.031 eV in rev-vdW-DF2 (3%). In the 38 quickest of 64 cases that were repeated whole, r²SCAN+rVV10's values differed by a median 0.013 eV (1%). But three of those searches ended with another path or site, and had values up to fourfold, or 1.5 eV, apart. RPBE has no dispersion term, so can put a state that dispersion binds, as it does a large adsorbed molecule, far too high. The methods' agreement is therefore also counted without it."], "members": [{"member": "amorphous HfO₂ with 6.7 OH per nm²", "note": "Its own record lists a doubt. It lies at whichever site of one amorphous patch its own search chose, so a difference from another member can be that of their sites.", "r²SCAN+rVV10": 0.18, "HSE06-D3(BJ)": 0.26, "rev-vdW-DF2": 0.21, "RPBE": 0.53}, {"member": "amorphous Ta₂O₅ with 4.7 OH per nm²", "note": "Its own record lists a doubt. It lies at whichever site of one amorphous patch its own search chose, so a difference from another member can be that of their sites.", "r²SCAN+rVV10": -0.05, "HSE06-D3(BJ)": 0.05, "rev-vdW-DF2": 0.01, "RPBE": 0.46}, {"member": "hydroxylated monoclinic HfO₂(-111), with 2.3 terminal OH and 2.3 bridging OH per nm²", "note": "Its own record lists a doubt.", "r²SCAN+rVV10": -0.09, "HSE06-D3(BJ)": 0.05, "rev-vdW-DF2": 0.0, "RPBE": 0.5}, {"member": "hydroxylated monoclinic HfO₂(001), with 7.6 bridging OH per nm²", "note": "Only a part of the step has a saddle."}, {"member": "hydroxylated monoclinic ZrO₂(-111), with 4.5 bridging OH per nm²", "note": "Its own record lists a doubt.", "r²SCAN+rVV10": -0.09, "HSE06-D3(BJ)": 0.07, "rev-vdW-DF2": -0.02, "RPBE": 0.42}, {"member": "hydroxylated monoclinic ZrO₂(001), with 7.5 bridging OH per nm²", "note": "Its own record lists a doubt. Its saddle is very loose, or another motion's.", "r²SCAN+rVV10": 0.08, "HSE06-D3(BJ)": 0.17, "rev-vdW-DF2": 0.16, "RPBE": 0.56}], "agreement": {"margin": 0.03, "all methods but RPBE": {"on_each_member's_sign": {"agree": 2, "disagree": 3}, "on_each_pair's_order": {"agree": 7, "disagree": 0, "too_close_to_tell": 3}}, "all methods": {"on_each_member's_sign": {"agree": 2, "disagree": 3}, "on_each_pair's_order": {"agree": 5, "disagree": 1, "too_close_to_tell": 4}}, "HSE06-D3(BJ) against r²SCAN+rVV10": {"on_each_member's_sign": {"agree": 2, "disagree": 3}, "on_each_pair's_order": {"agree": 7, "disagree": 0, "too_close_to_tell": 3}, "mean_difference": 0.114, "mean_absolute_difference_as_percent_of_the_mean_size": 116.3, "mean_absolute_difference_in_changes_between_members_as_percent_of_their_mean_size": 29.6}, "rev-vdW-DF2 against r²SCAN+rVV10": {"on_each_member's_sign": {"agree": 2, "disagree": 0, "too_close_to_tell": 3}, "on_each_pair's_order": {"agree": 7, "disagree": 0, "too_close_to_tell": 3}, "mean_difference": 0.066, "mean_absolute_difference_as_percent_of_the_mean_size": 67.3, "mean_absolute_difference_in_changes_between_members_as_percent_of_their_mean_size": 19.7}, "RPBE against r²SCAN+rVV10": {"on_each_member's_sign": {"agree": 2, "disagree": 3}, "on_each_pair's_order": {"agree": 6, "disagree": 1, "too_close_to_tell": 3}, "mean_difference": 0.488, "mean_absolute_difference_as_percent_of_the_mean_size": 498.0, "mean_absolute_difference_in_changes_between_members_as_percent_of_their_mean_size": 71.8}}}, {"quantity": "the adsorption energy, in eV", "methods_and_checks": ["Plane-wave PAW DFT on slabs in VASP 6.6.1, with no zero-point terms. A learned potential proposed the structures, r²SCAN+rVV10 converged them, and any other method is a single point on those. This sort of step missed our check against measurements. Against 4 measured apparent activation energies, of silanes with silica's OH and of water with Al–CH₃, with zero-point terms added, r²SCAN+rVV10 was off by 0.27 eV on average (31% of their mean size), and too low in 2. On the same structures the error was 0.26 eV (30%) in HSE06-D3(BJ), 0.28 eV (33%) in rev-vdW-DF2, 0.48 eV (56%) in RPBE. Of 5 differences over 0.3 eV between those cases, r²SCAN+rVV10 had the right sign in 3, and was off by 0.45 eV (55%) on average. One reference was measured in supercritical CO₂, and one is our slope through two measured rates. No barrier of a metal precursor, or on a nitride, was checked. As a rough test of energies, one molecule's ligand exchanges in r²SCAN+rVV10 released this share of a whole cycle's measured heat, which includes the film's condensation: 72% for Al₂O₃. These checks, and any counts of repeated searches, are from calculations in our DFT code, another code. On our DFT code's structures for 81 cases, VASP's barriers and energies differed from that code's by a mean 0.016 eV in r²SCAN+rVV10 (1.4% of their mean size), by 0.009 eV or less in HSE06-D3(BJ) and RPBE (under 1%), and by 0.031 eV in rev-vdW-DF2 (3%). In the 38 quickest of 64 cases that were repeated whole, r²SCAN+rVV10's values differed by a median 0.013 eV (1%). But three of those searches ended with another path or site, and had values up to fourfold, or 1.5 eV, apart. RPBE has no dispersion term, so can put a state that dispersion binds, as it does a large adsorbed molecule, far too high. The methods' agreement is therefore also counted without it."], "members": [{"member": "amorphous HfO₂ with 6.7 OH per nm²", "note": "Its own record lists a doubt. It lies at whichever site of one amorphous patch its own search chose, so a difference from another member can be that of their sites.", "r²SCAN+rVV10": -1.01, "HSE06-D3(BJ)": -0.85, "rev-vdW-DF2": -0.86, "RPBE": -0.08}, {"member": "amorphous Ta₂O₅ with 4.7 OH per nm²", "note": "Its own record lists a doubt. It lies at whichever site of one amorphous patch its own search chose, so a difference from another member can be that of their sites.", "r²SCAN+rVV10": -1.1, "HSE06-D3(BJ)": -1.02, "rev-vdW-DF2": -0.96, "RPBE": -0.54}, {"member": "hydroxylated monoclinic HfO₂(-111), with 2.3 terminal OH and 2.3 bridging OH per nm²", "note": "Its own record lists a doubt.", "r²SCAN+rVV10": -1.53, "HSE06-D3(BJ)": -1.42, "rev-vdW-DF2": -1.36, "RPBE": -0.78}, {"member": "hydroxylated monoclinic HfO₂(001), with 7.6 bridging OH per nm²", "note": "Its own record lists a doubt.", "r²SCAN+rVV10": -1.2, "HSE06-D3(BJ)": -1.07, "rev-vdW-DF2": -1.03, "RPBE": -0.44}, {"member": "hydroxylated monoclinic ZrO₂(-111), with 4.5 bridging OH per nm²", "note": "Its own record lists a doubt.", "r²SCAN+rVV10": -0.79, "HSE06-D3(BJ)": -0.68, "rev-vdW-DF2": -0.69, "RPBE": -0.27}, {"member": "hydroxylated monoclinic ZrO₂(001), with 7.5 bridging OH per nm²", "note": "Its own record lists a doubt.", "r²SCAN+rVV10": -1.18, "HSE06-D3(BJ)": -1.06, "rev-vdW-DF2": -1.04, "RPBE": -0.42}], "agreement": {"margin": 0.03, "all methods but RPBE": {"on_each_member's_sign": {"agree": 6, "disagree": 0}, "on_each_pair's_order": {"agree": 14, "disagree": 0, "too_close_to_tell": 1}}, "all methods": {"on_each_member's_sign": {"agree": 6, "disagree": 0}, "on_each_pair's_order": {"agree": 11, "disagree": 3, "too_close_to_tell": 1}}, "HSE06-D3(BJ) against r²SCAN+rVV10": {"on_each_member's_sign": {"agree": 6, "disagree": 0}, "on_each_pair's_order": {"agree": 14, "disagree": 0, "too_close_to_tell": 1}, "mean_difference": 0.118, "mean_absolute_difference_as_percent_of_the_mean_size": 10.4, "mean_absolute_difference_in_changes_between_members_as_percent_of_their_mean_size": 10.8}, "rev-vdW-DF2 against r²SCAN+rVV10": {"on_each_member's_sign": {"agree": 6, "disagree": 0}, "on_each_pair's_order": {"agree": 14, "disagree": 0, "too_close_to_tell": 1}, "mean_difference": 0.145, "mean_absolute_difference_as_percent_of_the_mean_size": 12.8, "mean_absolute_difference_in_changes_between_members_as_percent_of_their_mean_size": 10.3}, "RPBE against r²SCAN+rVV10": {"on_each_member's_sign": {"agree": 6, "disagree": 0}, "on_each_pair's_order": {"agree": 11, "disagree": 3, "too_close_to_tell": 1}, "mean_difference": 0.713, "mean_absolute_difference_as_percent_of_the_mean_size": 62.8, "mean_absolute_difference_in_changes_between_members_as_percent_of_their_mean_size": 61.1}}}, {"quantity": "the reaction energy, in eV", "methods_and_checks": ["Plane-wave PAW DFT on slabs in VASP 6.6.1, with no zero-point terms. A learned potential proposed the structures, r²SCAN+rVV10 converged them, and any other method is a single point on those. This sort of step missed our check against measurements. Against 4 measured apparent activation energies, of silanes with silica's OH and of water with Al–CH₃, with zero-point terms added, r²SCAN+rVV10 was off by 0.27 eV on average (31% of their mean size), and too low in 2. On the same structures the error was 0.26 eV (30%) in HSE06-D3(BJ), 0.28 eV (33%) in rev-vdW-DF2, 0.48 eV (56%) in RPBE. Of 5 differences over 0.3 eV between those cases, r²SCAN+rVV10 had the right sign in 3, and was off by 0.45 eV (55%) on average. One reference was measured in supercritical CO₂, and one is our slope through two measured rates. No barrier of a metal precursor, or on a nitride, was checked. As a rough test of energies, one molecule's ligand exchanges in r²SCAN+rVV10 released this share of a whole cycle's measured heat, which includes the film's condensation: 72% for Al₂O₃. These checks, and any counts of repeated searches, are from calculations in our DFT code, another code. On our DFT code's structures for 81 cases, VASP's barriers and energies differed from that code's by a mean 0.016 eV in r²SCAN+rVV10 (1.4% of their mean size), by 0.009 eV or less in HSE06-D3(BJ) and RPBE (under 1%), and by 0.031 eV in rev-vdW-DF2 (3%). In the 38 quickest of 64 cases that were repeated whole, r²SCAN+rVV10's values differed by a median 0.013 eV (1%). But three of those searches ended with another path or site, and had values up to fourfold, or 1.5 eV, apart. RPBE has no dispersion term, so can put a state that dispersion binds, as it does a large adsorbed molecule, far too high. The methods' agreement is therefore also counted without it."], "members": [{"member": "amorphous HfO₂ with 6.7 OH per nm²", "note": "Its own record lists a doubt. In RPBE another of its products lies lower. It lies at whichever site of one amorphous patch its own search chose, so a difference from another member can be that of their sites.", "r²SCAN+rVV10": 0.03, "HSE06-D3(BJ)": 0.19, "rev-vdW-DF2": 0.08, "RPBE": 0.53}, {"member": "amorphous Ta₂O₅ with 4.7 OH per nm²", "note": "Its own record lists a doubt. It lies at whichever site of one amorphous patch its own search chose, so a difference from another member can be that of their sites.", "r²SCAN+rVV10": 0.32, "HSE06-D3(BJ)": 0.42, "rev-vdW-DF2": 0.31, "RPBE": 0.33}, {"member": "hydroxylated monoclinic HfO₂(-111), with 2.3 terminal OH and 2.3 bridging OH per nm²", "note": "Its own record lists a doubt.", "r²SCAN+rVV10": -0.11, "HSE06-D3(BJ)": 0.02, "rev-vdW-DF2": -0.09, "RPBE": -0.06}, {"member": "hydroxylated monoclinic HfO₂(001), with 7.6 bridging OH per nm²", "note": "Its own record lists a doubt.", "r²SCAN+rVV10": -0.17, "HSE06-D3(BJ)": -0.04, "rev-vdW-DF2": -0.13, "RPBE": -0.18}, {"member": "hydroxylated monoclinic ZrO₂(-111), with 4.5 bridging OH per nm²", "note": "Its own record lists a doubt.", "r²SCAN+rVV10": -0.04, "HSE06-D3(BJ)": 0.07, "rev-vdW-DF2": -0.02, "RPBE": -0.02}, {"member": "hydroxylated monoclinic ZrO₂(001), with 7.5 bridging OH per nm²", "note": "Its own record lists a doubt.", "r²SCAN+rVV10": -0.1, "HSE06-D3(BJ)": 0.02, "rev-vdW-DF2": -0.07, "RPBE": -0.12}], "agreement": {"margin": 0.03, "all methods but RPBE": {"on_each_member's_sign": {"agree": 2, "disagree": 1, "too_close_to_tell": 3}, "on_each_pair's_order": {"agree": 14, "disagree": 0, "too_close_to_tell": 1}}, "all methods": {"on_each_member's_sign": {"agree": 2, "disagree": 1, "too_close_to_tell": 3}, "on_each_pair's_order": {"agree": 13, "disagree": 1, "too_close_to_tell": 1}}, "HSE06-D3(BJ) against r²SCAN+rVV10": {"on_each_member's_sign": {"agree": 2, "disagree": 1, "too_close_to_tell": 3}, "on_each_pair's_order": {"agree": 14, "disagree": 0, "too_close_to_tell": 1}, "mean_difference": 0.125, "mean_absolute_difference_as_percent_of_the_mean_size": 97.4, "mean_absolute_difference_in_changes_between_members_as_percent_of_their_mean_size": 12.6}, "rev-vdW-DF2 against r²SCAN+rVV10": {"on_each_member's_sign": {"agree": 4, "disagree": 0, "too_close_to_tell": 2}, "on_each_pair's_order": {"agree": 14, "disagree": 0, "too_close_to_tell": 1}, "mean_difference": 0.025, "mean_absolute_difference_as_percent_of_the_mean_size": 22.1, "mean_absolute_difference_in_changes_between_members_as_percent_of_their_mean_size": 12.6}, "RPBE against r²SCAN+rVV10": {"on_each_member's_sign": {"agree": 4, "disagree": 0, "too_close_to_tell": 2}, "on_each_pair's_order": {"agree": 13, "disagree": 1, "too_close_to_tell": 1}, "mean_difference": 0.0917, "mean_absolute_difference_as_percent_of_the_mean_size": 79.2, "mean_absolute_difference_in_changes_between_members_as_percent_of_their_mean_size": 95.2}}}]}